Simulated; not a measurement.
{"formula": "Sr2MgAu2", "space_group": "Immm", "property": "relaxed structure and formation energy", "method": {"name": "r²SCAN", "program": "dft", "known_error": "On alloys and other crystals with few anions or none in our tests, it missed measured formation enthalpies by 0.05 eV per atom and volumes by 1.5% on average. Its competing phases and elements may have used any of our builds. Put on one zero, their energies agreed within 0.13 meV per atom in nine of ten, but about one magnetic run in fifty ended in another state."}, "notes": ["A learned potential took the relaxation's first steps, and DFT finished it. No distortion of lower symmetry was looked for, except any that an order of spins or orbitals brings, so the crystal may be unstable against one.", "The values with spin–orbit coupling rest on a further run, with no atom moved. All the others leave it out.", "The hull is built from a list of measured and predicted phases of these elements, in the same method. Most of those were relaxed by a learned potential and then loosely by DFT, which in a few left the potential's cell as it was.", "In our tests the cohesive energies of 22 transition metals missed by 0.4 eV per atom on average, and a compound carries its elements' errors in proportion.", "The states at the Fermi level are averaged over about 0.1 eV.", "The formation energy is relative to fcc Sr (ferromagnetic in r²SCAN, unlike the real metal; the moments lower that metal by about 8 meV per Sr atom), hcp Mg and fcc Au."], "values": {"formation_energy_eV_per_atom": -0.669, "energy_above_hull_meV_per_atom": 38, "cohesive_energy_eV_per_atom": 3.1, "band_gap_eV": 0.0, "states_at_fermi_level_per_eV_per_atom": 0.45, "unenhanced_sommerfeld_coefficient_mJ_per_K2_per_mol_of_atoms": 1.06, "density_g_per_cm3": 7.09, "volume_Å3_per_atom": 27.8, "magnetic_order": "none", "formation_energy_with_spin_orbit_eV_per_atom": -0.672, "band_gap_with_spin_orbit_eV": 0.0, "states_at_fermi_level_with_spin_orbit_per_eV_per_atom": 0.44, "dimensions_of_bonding": 3, "is_polar": false, "nearest_neighbours_Å": {"Mg–Au": 2.82, "Sr–Au": 3.29}, "neighbours": {"Sr": "6 Au (4 at 3.29 and 2 at 3.35 Å), 4 Mg (2 at 3.59 and 2 at 3.84 Å) and 5 Sr (1 at 3.76 and 4 at 4.12 Å)", "Mg": "4 Au at 2.82 Å and 8 Sr (4 at 3.59 and 4 at 3.84 Å)", "Au": "2 Mg at 2.82 Å (102° apart), 1 Au at 3.15 Å and 6 Sr (4 at 3.29 and 2 at 3.35 Å)"}, "lowest_mixture_of_other_formulas": [{"formula": "SrMgAu", "space_group": "Pnma", "share_of_atoms": 0.6, "formation_energy_eV_per_atom": -0.631, "structure_is_from": "OQMD"}, {"formula": "SrAu", "space_group": "P2_1/m", "share_of_atoms": 0.4, "formation_energy_eV_per_atom": -0.822, "structure_is_from": "the Materials Project"}], "energy_above_that_mixture_meV_per_atom": 38}, "structure": {"cell": {"a": 4.389, "b": 6.703, "c": 9.448}, "sites": [["Sr", "4i", 0, 0, 0.3008], ["Mg", "2b", 0, 0.5, 0.5], ["Au", "4g", 0, 0.2651, 0]], "relaxed_in": "r²SCAN", "before_relaxation": {"source": "a calculated one from the Alexandria database", "space_group": "Immm", "cell": {"a": 4.378, "b": 6.736, "c": 9.613}, "sites": [["Sr", "4i", 0, 0, 0.3003], ["Mg", "2b", 0, 0.5, 0.5], ["Au", "4g", 0, 0.2655, 0]]}}, "notes_on_the_results": {"notes": ["Another structure of this formula, one from Alexandria in space group C2/m, lies 14 meV per atom below the crystal. That structure has a formation energy of −0.684 eV per atom and 28.2 Å³ per atom, and is listed with 10 atoms in its primitive cell. On its own mesh of k-points, that structure's gap is zero in r²SCAN.", "No lower state came from starting with parallel spins."]}, "run_times": {"relaxation_and_ground_state": ["The learned potential PET-MAD, first guess at the structure, which DFT may not use (5 atoms): 20 s on 4 vCPUs (AMD EPYC).", "r²SCAN single point, 5 runs (5 atoms): from 8 s (72 k-points, spin-polarised) to 20 s (648 k-points) on 4 vCPUs, summing to 65 s.", "r²SCAN relaxation (5 atoms, 288 k-points, 4 steps): 11 s on 4 vCPUs (AMD EPYC).", "r²SCAN single point with band energies (5 atoms, 360 k-points, bands at 244 k-points): 22 s on 4 vCPUs (Intel Xeon).", "r²SCAN single point with density of states (5 atoms, 135 k-points, 1,080-point k-mesh for the density of states): 15 s on 4 vCPUs (Intel Xeon).", "r²SCAN+SOC single point with density of states (5 atoms, 135 k-points, 1,080-point k-mesh for the density of states): 19 s on 16 vCPUs (Intel Xeon).", "Together these used 14 vCPU-minutes."]}}